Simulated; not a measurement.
{"formula": "Ba4SrMg", "space_group": "P4/mmm", "property": "Bader charges", "method": {"name": "r²SCAN, with Bader's analysis of the density", "program": "our DFT code", "known_error": "In our tests on over 100 crystals, our DFT code's and VASP's mean charges of an element differed by 0.01 e in the median, and by about 0.3 e at most, in perchlorates, where our DFT code's match a calculation with all the electrons."}, "notes": ["Sites are numbered by element in the order of the structure's list, and are given only where an element's atoms differ by 0.05 e or more.", "A Bader charge is not an oxidation state: in a salt it's usually smaller, and in an alloy it also counts how the atoms share the space.", "Our own script averages the atoms' charges, and gives any maximum of the density on a bond between two like atoms of a non-metal or metalloid to those atoms."], "caution": "Some of these results are doubtful; see the notes after them.", "structure": {"cell": {"a": 4.354, "c": 18.267}, "sites": [["Ba", "2g", 0, 0, 0.3824], ["Ba", "2h", 0.5, 0.5, 0.1843], ["Sr", "1a", 0, 0, 0], ["Mg", "1d", 0.5, 0.5, 0.5]], "relaxed_in": "r²SCAN", "starting_structure": "a calculated one from the Alexandria database"}, "values": {"mean_charges_e": null}, "ground_state": {"method": "r²SCAN", "program": "our DFT code", "energy_above_hull_meV_per_atom": 26, "magnetic_order": "ferromagnetic"}, "notes_on_the_results": {"notes": ["A run for this analysis departs from the ground state's: a moment differs by 0.34 μB. So one of the two isn't converged, or they are in different states. For that reason its figures, which follow, don't count as the crystal's values.", "Bader charges, in e, as each element's mean: Ba +0.43, Sr −0.44 and Mg −1.29.", "Where an element's atoms differ, their charges by site are: Ba1 +0.67 and Ba2 +0.20.", "The atoms' regions have mean volumes, in Å³, of: Ba 54.4, Sr 72.9 and Mg 55.7.", "The remaining notes are on the crystal's structure and ground state.", "DFT often gives a metal weak moments that the real one lacks, so this one's may not be real."]}, "run_times": {"this_property": ["Our DFT code, r²SCAN single point with Bader charges, 2 runs (6 atoms, 256 k-points, spin-polarised): 91 s to 3.4 min each on 4 vCPUs (AMD EPYC)."]}}